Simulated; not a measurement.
{"formula": "LaNiIrGa2", "space_group": "P4/nmm", "property": "electric field gradients and quadrupole couplings", "method": {"name": "r²SCAN", "program": "our DFT code", "known_error": "These runs use's own PAW data, which differ from the ground state's."}, "notes": ["The gradients are for atoms at rest. Vzz is the tensor's principal value of largest size. A coupling is the size of eQVzz/h, for the isotope's tabulated quadrupole moment Q (Stone, IAEA, INDC(NDS)-0833, 2021). A site's number counts its element's sites in the structure's order.", "Spin–orbit coupling is left out, which can move the gradients at and beside Ir. In our tests it moved some heavy elements' by next to nothing, and Bi's in Bi₂Se₃ by over half."], "caution": "Some of these results are doubtful; see the notes after them.", "structure": {"origin_choice": 2, "cell": {"a": 4.287, "c": 9.801}, "sites": [["La", "2c", 0.25, 0.25, 0.2444], ["Ni", "2c", 0.25, 0.25, 0.6198], ["Ir", "2a", 0.75, 0.25, 0], ["Ga", "2b", 0.75, 0.25, 0.5], ["Ga", "2c", 0.25, 0.25, 0.8668]], "relaxed_in": "r²SCAN", "starting_structure": "a guess, made by putting other elements into another crystal's structure, and relaxing or resizing it with learned potentials"}, "values": {"sites": {"La": {"Vzz_1e21_V_per_m2": -3.56, "asymmetry": 0.0, "isotope": "139La", "quadrupole_coupling_size_MHz": 17.7, "highest_NQR_line_MHz": 3.8}, "Ni": {"Vzz_1e21_V_per_m2": -2.14, "asymmetry": 0.0, "isotope": "61Ni", "quadrupole_coupling_size_MHz": 8.39, "highest_NQR_line_MHz": 4.19}, "Ir": {"Vzz_1e21_V_per_m2": 27.9, "asymmetry": 0.0, "Vzz_axis": "along c", "isotope": "191Ir", "quadrupole_coupling_size_MHz": 551, "highest_NQR_line_MHz": 275}, "Ga1": {"Vzz_1e21_V_per_m2": -0.59, "asymmetry": 0.0, "isotope": "69Ga", "quadrupole_coupling_size_MHz": 2.44, "highest_NQR_line_MHz": 1.22}, "Ga2": {"Vzz_1e21_V_per_m2": -3.14, "asymmetry": 0.0, "isotope": "69Ga", "quadrupole_coupling_size_MHz": 13.0, "highest_NQR_line_MHz": 6.49}}}, "ground_state": {"method": "r²SCAN", "program": "our DFT code", "energy_above_hull_meV_per_atom": 2, "magnetic_order": "none"}, "notes_on_the_results": {"notes": ["By Löwdin's projections in our DFT code, Ir's d orbitals hold 8.08 electrons, and dxy + dx²−y² − (dxz + dyz)/2 − dz² is −0.17, with z along the axis of Vzz. These counts move charge from anions to cations, so they compare only between sites with like neighbours, and to about 0.03 electron. A positive imbalance makes Vzz more positive, but uneven p orbitals, which aren't counted, often outweigh it.", "The gradient at Ir is less sure than the known error says.", "The gradient at Ni is less sure than the known error says. In our repeats of gradients over 0.3 × 10²¹ V/m² that passed our other checks, our DFT code's and VASP's sizes differed by over a quarter at 17 of 48 sites of Ni, against 4% of the sites of most other elements.", "At La, Ni, Ga1 and Ga2, a coarser mesh of k-points may change the gradient by up to a quarter, or by 0.04 × 10²¹ V/m² where it is small."]}, "run_times": {"this_property": ["Our DFT code, r²SCAN single point with electric field gradients (10 atoms, 2,250 k-points): 2.1 min on 4 vCPUs (Intel Xeon).", "Our DFT code, r²SCAN single point with electric field gradients on a coarser k-mesh as a check (10 atoms, 1,024 k-points): 77 s on 4 vCPUs (Intel Xeon).", "Our DFT code, r²SCAN single point (10 atoms, 486 k-points): 34 s on 4 vCPUs (AMD EPYC).", "Together these used 16 vCPU-minutes."]}}